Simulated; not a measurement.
{"formula": "UAs2", "space_group": "P4/nmm", "property": "relaxed structure and ground state", "method": {"name": "PBE+D3", "program": "dft", "in_general": "The crystal is relaxed with density functional theory in a plane-wave PAW code, using PBE+D3, with spin. That is PBE, a GGA functional, with the D3(BJ) correction for dispersion forces. DFT starts from a learned potential's guess (PET-MAD or PET-OMat) where that lies near the starting structure, and from the starting structure too where the guess goes far. A few collinear magnetic orders are tried wherever a moment survives, and the relaxation keeps the starting symmetry unless such an order lowers it. All this is at 0 K, for perfectly ordered crystals, without zero-point energy, spin–orbit coupling or a Hubbard U.", "caveats": ["The moments on uranium are the spins alone, without the orbital moment, which opposes the spin and is usually as large or larger. The real moments on uranium, and their order, may be quite different, and in many such metals they vanish.", "Spin–orbit coupling, which is left out, splits the 5f bands of uranium, and DFT can miss strong correlation in them, so the real states at the Fermi level may be quite different."]}, "notes": ["The moments on uranium are the spins alone, without the orbital moment, which opposes the spin and is usually as large or larger. The real moments on uranium, and their order, may be quite different, and in many such metals they vanish.", "Uranium has no stable isotope, so this crystal is radioactive."], "structure": {"origin_choice": 2, "cell": {"a": 3.92, "c": 7.936}, "sites": [["U", "2c", 0.25, 0.25, 0.2841], ["As", "2a", 0.75, 0.25, 0], ["As", "2c", 0.25, 0.25, 0.6443]], "relaxed_in": "PBE+D3", "starting_structure": "a measured one from the Crystallography Open Database", "before_relaxation": {"space_group": "P4/nmm", "origin_choice": 2, "cell": {"a": 3.954, "c": 8.116}, "sites": [["U", "2c", 0.25, 0.25, 0.2827], ["As", "2a", 0.75, 0.25, 0], ["As", "2c", 0.25, 0.25, 0.641]]}}, "values": {"volume_Å3_per_atom": 20.32, "density_g_per_cm3": 10.56, "formation_energy_eV_per_atom": -0.651, "band_gap_eV": 0.0, "magnetic_order": "antiferromagnetic", "net_spin_moment_μB_per_formula_unit": 0.0, "largest_atomic_spin_moment_μB": 1.36}, "measured": ["Measured at an unlisted temperature: a = 3.954 Å and c = 8.116 Å (Journal de Physique (Paris) 26, 561, 1965; COD 1541347). The relaxed volume is 3.9% smaller. In the measured cell, the relaxed fractional coordinates put every atom within 0.03 Å of its measured place."], "notes_on_the_results": {"notes": ["Relaxed UAs₂: space group P4/nmm, 6 atoms in the primitive cell, 20.32 Å³ per atom, 10.56 g/cm³", "Neighbours: U has 9 As (4 at 2.83, 1 at 2.86 and 4 at 2.99 Å). As1 has 4 As at 2.77 Å and 4 U at 2.99 Å. As2 has 5 U (4 at 2.83 and 1 at 2.86 Å). The shortest U–U distance is 3.92 Å.", "Formation energy: −0.651 eV per atom, from α-U (space group Cmcm) and grey As (space group R-3m).", "Magnetism: undecided, since the lowest states are too close to rank with confidence. One has a net moment of 1.4 μB per formula unit, and the results here are for another, which is antiferromagnetic, with no net moment. Spins are parallel out to 4.41 Å, and opposed in all of the U–U pairs at 5.29 Å and in none at 5.54 Å. The spins form (001) layers 3.4 to 4.5 Å apart, two up and two down. The moments within atomic spheres, whose radii are about 0.4 of each atom's shortest bond and so grow with it, are U ±1.36, As2 ±0.07 μB.", "This is the lowest state found from seven collinear starts. On the structure relaxed from parallel spins, rougher runs with fewer k-points give the states these energies in meV per U, by the share of U–U pairs that are opposed: this order (none at 3.91 Å, none at 4.41 Å and all at 5.31 Å), −4.3; parallel, 0; none at 3.91 Å, all at 4.41 Å and all at 5.31 Å, +9.1; none at 3.91 Å, all at 4.41 Å and none at 5.31 Å, +14.7; all at 3.91 Å, half at 4.41 Å and half at 5.31 Å, +43. With each relaxed and with the full k-points, this state lies 2.0 meV per U below parallel spins. The list leaves out further states, from +51 up.", "Band gap (PBE+D3): none, so it is a metal. The density of states at the Fermi level, averaged over about 0.1 eV, is 1.61 per eV per atom. Spin–orbit coupling, which is left out, splits the 5f bands of uranium, and DFT can miss strong correlation in them, so the real states at the Fermi level may be quite different."]}, "run_times": {"this_calculation": ["PBE+D3 single point, 13 runs: from 5 s (6 atoms, 64 k-points, spin-polarised) to 35 s (12 atoms, 392 k-points, spin-polarised) on 4 vCPUs (AMD EPYC), summing to 3.9 min.", "PBE+D3 single point (12 atoms, 192 k-points, spin-polarised, light settings): 19 s on 16 vCPUs (Intel Xeon).", "PBE+D3 relaxation (6 atoms, 294 k-points, spin-polarised, 5 steps): 37 s on 4 vCPUs (AMD EPYC).", "PBE+D3 relaxation, 4 runs (spin-polarised): from 37 s (12 atoms, 196 k-points, 5 steps) to 89 s (12 atoms, 160 k-points, 6 steps) on 16 vCPUs (Intel Xeon), summing to 3.7 min.", "PBE+D3 single point with band energies (12 atoms, 392 k-points, bands at 111 k-points, spin-polarised): 25 s on 16 vCPUs (AMD EPYC).", "s-dftd3, D3 dispersion energies at several volumes (6 atoms): 2 s on 4 vCPUs (AMD EPYC).", "Together these used 89 vCPU-minutes."]}}